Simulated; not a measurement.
{"series": "Capture at the levels of O_i in rock-salt MgO", "what_changes": "the charge", "about": "These values are gathered from the members' own records, and the series may have further members that aren't given here. A pair of members is compared in the methods that have both. The methods disagree on it if two put it in opposite orders, each by more than any stated margin, and it's otherwise too close to tell if one is within that margin. Signs are counted likewise. A percentage is null where the mean size is within the margin. Agreement between methods doesn't show that they're right.", "quantities": [{"quantity": "the level above the valence band, in eV", "methods_and_checks": ["DFT, in supercells of 120 to 224 sites, with the screened hybrid HSE06, r²SCAN with 1/ε∞ of exact exchange (DD-r²SCAN), the middle-range hybrid HISS and plain r²SCAN. Each has its own band edges and its own curves, along the line between the two charges' minima. A small v is a vacancy. HSE06's levels passed their lab check, missing 55 measured ones, mostly in Si, Ge and GaN, by 0.13 eV on average (10% of the gap), while HISS's and r²SCAN's failed it. HSE06's differences within a host missed by 0.14 eV, nearly their own mean size, its only three in oxides were about 0.4 eV too shallow, and no gate oxide or silicon nitride was checked."], "members": [{"member": "(+1/0)", "HSE06": 0.57, "DD-r²SCAN": 1.49, "HISS": 0.95, "r²SCAN": 0.08}, {"member": "(0/-1)", "note": "-1 is never the stable charge. Its own record has further notes.", "HSE06": 5.2, "DD-r²SCAN": 6.22, "HISS": 5.92, "r²SCAN": 4.23}, {"member": "(-1/-2)", "note": "-1 is never the stable charge. Its own record has further notes.", "HSE06": 4.75, "DD-r²SCAN": 5.87, "HISS": 5.29, "r²SCAN": 4.1}], "agreement": {"margin": 0.03, "all methods": {"on_each_member's_sign": {"agree": 3, "disagree": 0}, "on_each_pair's_order": {"agree": 3, "disagree": 0}}, "DD-r²SCAN against HSE06": {"on_each_member's_sign": {"agree": 3, "disagree": 0}, "on_each_pair's_order": {"agree": 3, "disagree": 0}, "mean_difference": 1.02, "mean_absolute_difference_as_percent_of_the_mean_size": 29.1, "mean_absolute_difference_in_changes_between_members_as_percent_of_their_mean_size": 4.3}, "HISS against HSE06": {"on_each_member's_sign": {"agree": 3, "disagree": 0}, "on_each_pair's_order": {"agree": 3, "disagree": 0}, "mean_difference": 0.547, "mean_absolute_difference_as_percent_of_the_mean_size": 15.6, "mean_absolute_difference_in_changes_between_members_as_percent_of_their_mean_size": 7.3}, "r²SCAN against HSE06": {"on_each_member's_sign": {"agree": 3, "disagree": 0}, "on_each_pair's_order": {"agree": 3, "disagree": 0}, "mean_difference": -0.703, "mean_absolute_difference_as_percent_of_the_mean_size": 20.1, "mean_absolute_difference_in_changes_between_members_as_percent_of_their_mean_size": 10.4}}}, {"quantity": "the mean of the two charges' relaxation energies, in eV", "methods_and_checks": ["DFT, in supercells of 120 to 224 sites, with the screened hybrid HSE06, r²SCAN with 1/ε∞ of exact exchange (DD-r²SCAN), the middle-range hybrid HISS and plain r²SCAN. Each has its own band edges and its own curves, along the line between the two charges' minima. A small v is a vacancy. These missed their lab check: 20 in HSE06, mostly in GaN, were too large by 0.17 eV on average (53% of their mean), as an offset and not a factor, though changes within a host were good to 28%."], "members": [{"member": "(+1/0)", "note": "HSE06's and r²SCAN's rest on an extended curve.", "HSE06": 1.26, "DD-r²SCAN": 1.58, "HISS": 1.58, "r²SCAN": 0.85}, {"member": "(0/-1)", "note": "-1 is never the stable charge. Its own record has further notes. HSE06's, DD-r²SCAN's, HISS's and r²SCAN's rest on an extended curve.", "DD-r²SCAN": 3.92, "HISS": 4.03}, {"member": "(-1/-2)", "note": "-1 is never the stable charge. Its own record has further notes.", "HSE06": 2.55, "DD-r²SCAN": 2.77, "HISS": 2.79, "r²SCAN": 2.33}]}, {"quantity": "the classical barrier to capturing an electron, in eV, where the level is in the gap and the curves give one under 2.5", "methods_and_checks": ["DFT, in supercells of 120 to 224 sites, with the screened hybrid HSE06, r²SCAN with 1/ε∞ of exact exchange (DD-r²SCAN), the middle-range hybrid HISS and plain r²SCAN. Each has its own band edges and its own curves, along the line between the two charges' minima. A small v is a vacancy. These missed their lab check: half of 16 in HSE06 were 0.12 to 2.3 eV where the measured activation energy is under 0.09, so a high one doesn't show that the real capture is slow."], "members": [{"member": "(+1/0)", "note": "HSE06's is over 2.5."}, {"member": "(0/-1)", "note": "-1 is never the stable charge. Its own record has further notes. HSE06's is 0.2 to 0.4, by where the extension begins. DD-r²SCAN's rests on an extended curve."}, {"member": "(-1/-2)", "note": "-1 is never the stable charge. Its own record has further notes.", "DD-r²SCAN": 0.0, "HISS": 0.03}]}, {"quantity": "the classical barrier to capturing a hole, in eV, where the level is in the gap and the curves give one under 2.5", "methods_and_checks": ["DFT, in supercells of 120 to 224 sites, with the screened hybrid HSE06, r²SCAN with 1/ε∞ of exact exchange (DD-r²SCAN), the middle-range hybrid HISS and plain r²SCAN. Each has its own band edges and its own curves, along the line between the two charges' minima. A small v is a vacancy. These missed their lab check: half of 16 in HSE06 were 0.12 to 2.3 eV where the measured activation energy is under 0.09, so a high one doesn't show that the real capture is slow."], "members": [{"member": "(+1/0)", "note": "HSE06's, DD-r²SCAN's, HISS's and r²SCAN's rest on an extended curve.", "HSE06": 0.08, "DD-r²SCAN": 0.0, "HISS": 0.05}, {"member": "(0/-1)", "note": "-1 is never the stable charge. Its own record has further notes."}, {"member": "(-1/-2)", "note": "-1 is never the stable charge. Its own record has further notes. HSE06's, HISS's and r²SCAN's rest on an extended curve."}]}]}